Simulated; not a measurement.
{"formula": "SrLaPd", "space_group": "C2/m", "property": "magnetic ground state among collinear orders", "method": {"name": "r²SCAN", "program": "our DFT code", "known_error": "On metals with no moment on V to Ni or in an f shell in our tests, it told rightly whether a magnet has a net moment or is an antiferromagnet in 4 of 7, gave moments to 7 of 18 that have no magnetic order, and made weak magnets' moments several times too large. Its competing phases and elements may have used any of our builds. Put on one zero, their energies agreed within 0.13 meV per atom in nine of ten, but about one magnetic run in fifty ended in another state."}, "notes": ["The moments are spins alone, and a site's is that within a sphere whose radius is about 0.4 of its atom's shortest bond."], "caution": "Some of these results are doubtful; see the notes after them.", "structure": {"cell": {"a": 13.823, "b": 3.965, "c": 9.226, "beta": 126.47}, "sites": [["Sr", "4i", 0.1684, 0, 0.0786], ["La", "4i", 0.412, 0, 0.5875], ["Pd", "4i", 0.1099, 0, 0.6821]], "relaxed_in": "r²SCAN", "starting_structure": "a calculated one from the Alexandria database"}, "values": {"magnetic_order": "antiferromagnetic", "kind_of_order_is_decided_in_this_method": true, "net_moment_μB_per_formula_unit": 0.0, "site_moments_μB": {"La": [0.06, -0.06]}, "list_of_orders": [{"order": "the ground state's order", "energy_meV_per_magnetic_atom": -8.4}, {"order": "parallel spins", "energy_meV_per_magnetic_atom": -2.4}, {"order": "no moments", "energy_meV_per_magnetic_atom": 34}]}, "ground_state": {"method": "r²SCAN", "program": "our DFT code", "energy_above_hull_meV_per_atom": 80}, "repeats": [{"of": "relaxation and ground state", "report": ["VASP relaxed SrLaPd again in r²SCAN, from our DFT code's structure and magnetic order, with VASP's own PAW files and energies of the elements. Our DFT code's values are in brackets.", "It has space group C2/m, with a = 13.811 Å (13.823 Å), b = 3.962 Å (3.965 Å), c = 9.224 Å (9.226 Å), β = 126.41° (126.47°), and no atom shifted by more than 0.002 Å within the cell.", "Formation energy: −0.487 eV per atom (−0.483).", "Volume: 33.85 Å³ per atom (33.89).", "Gap: 0.00 eV (0.00).", "Largest site moment: 0.06 μB (0.06).", "The repeat started only from the ground state's magnetic order, so it doesn't test which order is lowest."], "run_times": {"this_calculation": ["The learned potential PET-OMat, finite-difference Hessian to precondition DFT's relaxation (12 atoms): 9 s on 4 vCPUs (AMD EPYC).", "VASP, r²SCAN relaxation (12 atoms, 225 k-points, spin-polarised, 3 steps): 2.1 h on 32 vCPUs (AMD EPYC).", "VASP, r²SCAN single point with band energies (12 atoms, 225 k-points, bands at 112 k-points, spin-polarised): 2.0 h on 32 vCPUs (AMD EPYC).", "Together these used 131 vCPU-hours."]}}], "notes_on_the_results": {"notes": ["By their coarse meshes of k-points, the list's energies can be several meV off.", "Another structure of this formula, one from Alexandria in space group Cmcm, lies 46 meV per atom below the crystal.", "Spins are opposed in all of the La–La pairs at 3.63 Å and in none at 3.97 Å. Only some starts reach its moments, and DFT often gives such a metal moments that the real one lacks, so this one's may not be real.", "This is the lowest state found from seven collinear starts. The list's distances and energies, per La, are from rougher runs with fewer k-points, on the structure relaxed from parallel spins. With the two compared states relaxed and with the full k-points, this state lies 21 meV per La below the state that is the list's zero. Most of the moment lies outside the spheres of the atoms that count as magnetic, so these energies aren't couplings between those atoms' spins.", "This order ends lower than in the list, after a relaxation that strains the crystal by up to 2.5% and shifts atoms by up to 0.07 Å."]}}